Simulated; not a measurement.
{"formula": "Sc3CoRu2", "space_group": "P4/mmm", "property": "magnetic moments under pressure", "method": {"name": "r²SCAN, from cells of slightly less and more volume with the shape and atoms relaxed, at 0 K", "program": "dft", "known_error": "In our tests of r²SCAN on three strongly magnetic metals, the net moment's fall with pressure was within 12% of the measured one in two of them, but three times too small in YFe₂, and in 29 crystals whose d ln m/d ln V was 1 or more, another meta-GGA found no magnetic order in half, and typically differed by a factor of two in the rest."}, "notes": ["The remaining notes are on the crystal's structure and ground state.", "r²SCAN puts the magnetic metals Cr, Fe and Co too low in energy beside many of their compounds, so one that has been made can seem unstable, most of all where that element is among its competing phases.", "r²SCAN can give a metal moments that are too large, or that the real one lacks, and can choose the wrong order."], "values": {"log_moment_slope_with_log_volume": 2.09, "hydrostatic_bulk_modulus_GPa": 129}, "structure": {"cell": {"a": 3.191, "c": 9.464}, "sites": [["Sc", "1a", 0, 0, 0], ["Sc", "2g", 0, 0, 0.3351], ["Co", "1d", 0.5, 0.5, 0.5], ["Ru", "2h", 0.5, 0.5, 0.1704]], "relaxed_in": "r²SCAN", "starting_structure": "a calculated one from the Alexandria database"}, "ground_state": {"method": "r²SCAN", "program": "dft", "energy_above_hull_meV_per_atom": 10, "magnetic_order": "antiferromagnetic"}, "notes_on_the_results": {"notes": ["With 2% less and more volume (steps of 0.02 in ln V), and the shape and atoms relaxed, in the same magnetic order, the pressure changes by +2.69 and −2.48 GPa, which is a bulk modulus of 129 GPa. Each 1% of volume changes a by 0.33% and c by 0.35%.", "The integral of the spin density's size, which is 0.40 μB per atom, changes by −4.32% when squeezed and by +4.04% when stretched, so d ln m/d ln V is 2.09."]}, "run_times": {"this_property": ["r²SCAN relaxation in a fixed cell, 5 runs (12 atoms, 484 k-points, spin-polarised): from 21 s (1 step) to 97 s (3 steps) on 16 vCPUs (Intel Xeon), summing to 4.4 min."]}}